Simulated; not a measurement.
{"formula": "Pd6CuIn5", "space_group": "Immm", "property": "plasma frequency and Fermi velocity", "method": {"name": "r²SCAN", "program": "The DFT code and BoltzTraP2 26.3.1", "known_error": "In our tests on 28 metals, its plasma frequencies missed the measured ones by 13% in the median and were mostly too high, most of all in the magnets Fe and FeSn, at 1.7 and 2.6 times the measured."}, "notes": ["BoltzTraP2 interpolated the bands from 1178 irreducible k-points. The sums over the Fermi surface are at 300 K, without spin–orbit coupling. The plasma frequency is Drude's, unscreened. All electrons are taken to have one mean free path λ, which isn't calculated. Correlations that make electrons heavier are left out."], "values": {"plasma_frequency_eV": 6.8, "rms_fermi_velocity_1e5_m_per_s": 9.28, "resistivity_times_mean_free_path_1e-16_ohm_m2": 10.2, "lowest_plasma_frequency_eV": 6.48, "highest_plasma_frequency_eV": 7.11, "resistivity_times_mean_free_path_along_best_axis_1e-16_ohm_m2": 9.51, "resistivity_times_mean_free_path_along_worst_axis_1e-16_ohm_m2": 11.2}, "structure": {"cell": {"a": 4.551, "b": 6.454, "c": 13.678}, "sites": [["Pd", "4g", 0, 0.2479, 0], ["Pd", "8l", 0, 0.2533, 0.3367], ["Cu", "2b", 0, 0.5, 0.5], ["In", "2c", 0.5, 0.5, 0], ["In", "4i", 0, 0, 0.162], ["In", "4j", 0.5, 0, 0.3321]], "relaxed_in": "r²SCAN", "starting_structure": "a calculated one from the Alexandria database"}, "ground_state": {"method": "r²SCAN", "program": "dft", "energy_above_hull_meV_per_atom": 24, "magnetic_order": "none"}, "notes_on_the_results": {"notes": ["The plasma frequency is 7.11 eV along b, 6.79 along a and 6.48 along c, with a root mean square of 6.80. On their own k-mesh, these sums have 0.34 states per eV and atom at the Fermi level.", "The resistivity times λ is 9.51 × 10⁻¹⁶ Ω m² along b, 10.1 along a and 11.2 along c, with a harmonic mean of 10.2."]}, "run_times": {"this_property": ["r²SCAN single point with band energies, 8 runs (12 atoms, 240 k-points): from 11 s (bands at 188 k-points) to 36 s (bands at 320 k-points) on 16 vCPUs (AMD EPYC), summing to 3.2 min.", "BoltzTraP2, band interpolation and Boltzmann transport, 4 runs (12 atoms): from 11 s (6 bands, 77 irreducible k-points) to 22 s (8 bands, 1,178 irreducible k-points) on 4 vCPUs (Intel Xeon), summing to 67 s.", "Together these used 56 vCPU-minutes."]}}